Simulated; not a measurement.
{"formula": "Y2CoPt", "space_group": "Amm2", "property": "altermagnetism and spin splitting", "method": {"name": "r²SCAN", "program": "dft", "known_error": "Its classing of a given order agreed with a second analysis for all 137 antiferromagnets in our tests, so it is as sure as the calculated order and structure."}, "notes": ["The values leave out spin–orbit coupling.", "The remaining notes are on the crystal's structure and ground state.", "r²SCAN puts the magnetic metals Cr, Fe and Co too low in energy beside many of their compounds, so one that has been made can seem unstable, most of all where that element is among its competing phases.", "r²SCAN can give a metal moments that are too large, or that the real one lacks, and can choose the wrong order."], "values": {"is_altermagnet": false, "largest_spin_moment_within_a_sphere_μB": 1.65}, "structure": {"cell": {"a": 4.107, "b": 3.907, "c": 10.906}, "sites": [["Y", "2a", 0, 0, 0], ["Y", "2b", 0.5, 0, 0.2845], ["Co", "2a", 0, 0, 0.7116], ["Pt", "2b", 0.5, 0, 0.5659]], "relaxed_in": "r²SCAN", "starting_structure": "a calculated one from the Alexandria database"}, "ground_state": {"method": "r²SCAN", "program": "dft", "energy_above_hull_meV_per_atom": 98, "magnetic_order": "antiferromagnetic"}, "notes_on_the_results": {"notes": ["In the calculated order, spins are parallel out to 5.67 Å, and opposed in all of the Co–Co pairs at 5.79 Å and in all at 7.10 Å. The real crystal's pattern can be another.", "It isn't an altermagnet, since a translation takes one spin's atoms to the other's, which makes the two spins' bands the same at every k-point. None of the orders that were searched is one."]}}